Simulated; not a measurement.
{"formula": "MoCoIr2", "space_group": "Ama2", "property": "magnetic ground state among collinear orders", "method": {"name": "r²SCAN", "program": "dft", "known_error": "On metals of V to Ni other than oxides and halides in our tests, it told rightly whether a magnet has a net moment or is an antiferromagnet in 82 of 96, made strong magnets' net moments 14% too large on average, and gave moments to 13 of 22 that have no magnetic order. Its competing phases and elements may have used any of our builds. Put on one zero, their energies agreed within 0.13 meV per atom in nine of ten, but about one magnetic run in fifty ended in another state."}, "notes": ["The moments are spins alone, and a site's is that within a sphere whose radius is about 0.4 of its atom's shortest bond.", "A label such as Ir1 counts that element's sites, in the structure's order.", "The values with spin–orbit coupling rest on a further run, with no atom moved and the spins started along c. All the others leave it out.", "r²SCAN puts the magnetic metals Cr, Fe and Co too low in energy beside many of their compounds, so one that has been made can seem unstable, most of all where that element is among its competing phases.", "Plain r²SCAN's moments in the antiferromagnetic metals that we tested were about right where the measured ones are large, but 1 to 2 μB too high where those are about 2 μB or less. Plain r²SCAN also gives moments, small or large, to many metals that have no magnetic order."], "caution": "Some of these results are doubtful; see the notes after them.", "values": {"magnetic_order": "antiferromagnetic", "kind_of_order_is_decided_in_this_method": true, "net_moment_μB_per_formula_unit": 0.0, "site_moments_μB": {"Mo": [0.05, -0.05], "Co": [1.61, -1.61], "Ir1": [0.08, -0.08, 0.05, -0.05]}, "with_spin_orbit": {"sizes_of_spin_moments_μB": {"Co": 1.59}}, "without_it_on_the_same_k_points": {"sizes_of_spin_moments_μB": {"Co": 1.6}}, "list_of_orders": [{"order": "the ground state's order (spins opposed in none of the Co–Co pairs at 2.64 Å, half at 4.69 Å, all at 5.37 Å and half at 5.41 Å)", "energy_meV_per_magnetic_atom": -16.3}, {"order": "parallel spins", "energy_meV_per_magnetic_atom": 0}, {"order": "spins opposed in none of the Co–Co pairs at 2.64 Å, all at 4.69 Å, none at 5.37 Å and all at 5.41 Å", "energy_meV_per_magnetic_atom": 15.4}, {"order": "spins opposed in all of the Co–Co pairs at 2.64 Å, half at 4.69 Å, all at 5.37 Å and half at 5.41 Å", "energy_meV_per_magnetic_atom": 60}]}, "structure": {"cell": {"a": 4.33, "b": 9.387, "c": 5.377}, "sites": [["Mo", "4b", 0.25, 0.1657, 0], ["Co", "4b", 0.25, 0.4191, 0.2616], ["Ir", "4b", 0.25, 0.1642, 0.5145], ["Ir", "4b", 0.25, 0.4194, 0.7563]], "relaxed_in": "r²SCAN", "starting_structure": "a calculated one from the Open Quantum Materials Database"}, "ground_state": {"method": "r²SCAN", "program": "dft", "energy_above_hull_meV_per_atom": 53}, "notes_on_the_results": {"notes": ["By their coarse meshes of k-points, the list's energies can be several meV off.", "Spins are parallel out to 4.33 Å, and opposed in half of the Co–Co pairs at 4.69 Å and in all at 5.38 Å. The spins form (001) layers 2.7 Å apart, two up and two down.", "This is the lowest state found from nine collinear starts. The list's distances and energies, per Co, are from rougher runs with fewer k-points, on the structure relaxed from parallel spins. With the two compared states relaxed and with the full k-points, this state lies 16.1 meV per Co below parallel spins. The list leaves out further states, from +71 up."]}}